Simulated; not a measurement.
{"formula": "PdSi", "space_group": "Pnma", "property": "pair of antisites", "of": {"defect": "Pd and Si on each other's sites", "charge": 0}, "method": {"name": "r²SCAN supercell, relaxed in a fixed cell", "program": "dft", "known_error": "It wasn't checked against measurement; in seven tests a larger cell changed it by up to 0.34 eV, and may change it by more where the two atoms aren't neighbours or leave their sites."}, "notes": ["Two nearby atoms of unlike elements, from among Pd and Si, were exchanged in a supercell of 64 atoms that repeats every 10.8 Å, and all atoms were relaxed in the fixed cell."], "values": {"energy_to_exchange_two_nearby_atoms_eV": 1.82}, "structure": {"cell": {"a": 5.582, "b": 3.451, "c": 6.132}, "sites": [["Pd", "4c", 0.0029, 0.25, 0.1912], ["Si", "4c", 0.1761, 0.25, 0.5723]], "relaxed_in": "r²SCAN", "starting_structure": "a measured one from the Crystallography Open Database"}, "ground_state": {"method": "r²SCAN", "program": "dft", "energy_above_hull_meV_per_atom": 2, "magnetic_order": "none"}, "notes_on_the_results": {"notes": ["The cheapest pair is Pd–Si (2.44 Å), whose exchange takes 1.82 eV.", "The mean distance to the atoms that were nearest to each site goes from 2.51 to 2.53 Å with Si on Pd's site (5 Si and 1 Pd, which end at 2.35 to 2.76 Å) and from 2.51 to 2.66 Å with Pd on Si's site (1 Si and 5 Pd, which end at 2.35 to 2.74 Å).", "A learned potential (PET-OMat) gave DFT its first guesses, and found no other low minimum by pushing the atoms around this pair, leaving aside any in which it goes back. Also relaxed: Pd–Si (2.59 Å), 0.45 eV higher; Pd–Si (2.53 Å), 0.60 eV higher; Pd–Si (2.47 Å), 0.67 eV higher."]}, "run_times": {"this_property": ["The learned potential PET-OMat, relaxations of a supercell with an antisite pair (64 atoms, 4 defect positions): 31 s on 16 vCPUs (AMD EPYC).", "r²SCAN relaxation in a fixed cell, 5 runs (64 atoms, 16 k-points): from 46 s to 75 s (both of those: 5 steps) on 16 vCPUs (AMD EPYC), summing to 4.7 min.", "r²SCAN single point, 10 runs: from 10 s (8 atoms, 1,536 k-points) to 3.7 min (64 atoms, 192 k-points) on 16 vCPUs (AMD EPYC), summing to 13 min.", "r²SCAN single point (8 atoms, 128 k-points): 4 s on 4 vCPUs (AMD EPYC).", "Together these used 4.9 vCPU-hours.", "Its runs, timed or not, include those on the perfect crystal."]}}